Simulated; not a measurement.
{"formula": "TiSbSe3", "space_group": "Pnma", "property": "relaxed structure and formation energy", "method": {"name": "r²SCAN+rVV10", "program": "dft", "known_error": "On crystals of molecules or chains in our tests, it missed measured formation enthalpies by 0.07 eV per atom and volumes by 3% on average. Its competing phases and elements may have used any of our builds. Put on one zero, their energies agreed within 0.13 meV per atom in nine of ten, but about one magnetic run in fifty ended in another state."}, "notes": ["The values with spin–orbit coupling rest on a further run, with no atom moved and the spins started along c. All the others leave it out.", "The hull is built from a list of measured and predicted phases of these elements, in the same method. Most of those were relaxed by a learned potential and then loosely by DFT, which in a few left the potential's cell as it was.", "In our tests the cohesive energies of 22 transition metals missed by 0.4 eV per atom on average, and a compound carries its elements' errors in proportion.", "A label such as Se1 counts that element's sites, in the structure's order.", "Our list of phases has no other structure of this formula, so none was compared.", "r²SCAN+rVV10 can give a metal moments that are too large, or that the real one lacks, and can choose the wrong order."], "caution": "Some of these results are doubtful; see the notes after them.", "values": {"formation_energy_eV_per_atom": -0.834, "energy_above_hull_meV_per_atom": 45, "cohesive_energy_eV_per_atom": 4.0, "band_gap_eV": 0.0, "states_at_fermi_level_per_eV_per_atom": 0.12, "unenhanced_sommerfeld_coefficient_mJ_per_K2_per_mol_of_atoms": 0.27, "density_g_per_cm3": 5.52, "volume_Å3_per_atom": 24.48, "magnetic_order": "ferromagnetic", "kind_of_order_is_decided_in_this_method": false, "net_moment_μB_per_formula_unit": 1.0, "formation_energy_with_spin_orbit_eV_per_atom": -0.83, "band_gap_with_spin_orbit_eV": 0.0, "states_at_fermi_level_with_spin_orbit_per_eV_per_atom": 0.12, "dimensions_of_bonding": 1, "is_polar": false, "nearest_neighbours_Å": {"Ti–Se": 2.51, "Sb–Se": 2.65}, "neighbours": {"Ti": "6 Se at 2.51 to 2.70 Å and 2 Ti at 3.25 Å [TiSe₆ octahedron, angles 84 to 100°]", "Sb": "6 Se (3 at 2.65, 1 at 3.30 and 2 at 3.31 Å) [SbSe₃ trigonal pyramid]", "Se1": "3 Ti (1 at 2.51 and 2 at 2.56 Å) and 1 Sb at 3.30 Å", "Se2": "3 Sb (1 at 2.65 and 2 at 3.31 Å) and 2 Ti at 2.69 Å", "Se3": "2 Sb at 2.65 Å and 1 Ti at 2.70 Å"}, "shortest_distances_of_other_pairs_Å": {"Sb–Sb": 3.78, "Ti–Sb": 3.92}, "lowest_mixture_of_other_formulas": [{"formula": "TiSe2", "space_group": "P-3m1", "share_of_atoms": 0.6, "formation_energy_eV_per_atom": -1.304, "structure_is_from": "the Materials Project"}, {"formula": "Sb2Se3", "space_group": "Pnma", "share_of_atoms": 0.333, "formation_energy_eV_per_atom": -0.289, "structure_is_from": "the Materials Project"}, {"formula": "Sb", "share_of_atoms": 0.067}], "energy_above_that_mixture_meV_per_atom": 45}, "structure": {"cell": {"a": 9.087, "b": 3.777, "c": 14.263}, "sites": [["Ti", "4c", 0.1309, 0.25, 0.0408], ["Sb", "4c", 0.032, 0.25, 0.6497], ["Se", "4c", 0.0146, 0.25, 0.8812], ["Se", "4c", 0.1748, 0.25, 0.4878], ["Se", "4c", 0.2823, 0.25, 0.2035]], "relaxed_in": "r²SCAN+rVV10", "before_relaxation": {"source": "a calculated one from the Alexandria database", "space_group": "Pnma", "cell": {"a": 9.241, "b": 3.802, "c": 14.457}, "sites": [["Ti", "4c", 0.13, 0.25, 0.0393], ["Sb", "4c", 0.0338, 0.25, 0.646], ["Se", "4c", 0.0125, 0.25, 0.8816], ["Se", "4c", 0.1771, 0.25, 0.4852], ["Se", "4c", 0.2805, 0.25, 0.1994]]}}, "notes_on_the_results": {"notes": ["DFT reaches this structure both by itself and after a learned potential has taken the relaxation's first steps. No distortion of lower symmetry was looked for, except any that an order of spins or orbitals brings, so the crystal may be unstable against one.", "The states at the Fermi level are averaged over about 0.1 eV. Its bands overlap so little that this average may be what gives it most of them, so they and the Sommerfeld coefficient are only rough.", "Through its 6 Se, Ti shares edges with 4 Ti and 3 Sb, and corners with 5 Sb. Through its 6 Se, Sb shares edges with 3 Ti and 4 Sb, and corners with 5 Ti.", "The strongest bonds, judged by their lengths, form chains, and the shortest contact between those is Sb–Se at 3.30 Å.", "The formation energy is relative to ω-Ti (lower in r²SCAN+rVV10 than its usual form), rhombohedral Sb and trigonal Se.", "The magnetic order is undecided, since the lowest states are too close to rank with confidence.", "It has no gap, as the valence and conduction bands overlap, by at least 0.04 eV.", "With spin–orbit coupling it has no gap, as the valence and conduction bands, of both spins together, overlap by at least 0.06 eV. Without it there is none, as they overlap by at least 0.04 eV. The two overlaps come from different k-points, so a change in them needn't all be the coupling's.", "Its bands, in r²SCAN+rVV10, touch or overlap only slightly, and that functional can close a real gap."]}, "run_times": {"relaxation_and_ground_state": ["The learned potential PET-MAD, first guess at the structure, which DFT may not use (20 atoms): 21 s on 4 vCPUs (AMD EPYC).", "r²SCAN+rVV10 single point, 2 runs (20 atoms, 20 k-points, spin-polarised): 25 to 26 s each on 4 vCPUs (AMD EPYC).", "r²SCAN+rVV10 single point, 12 runs (light settings): from 10 s (20 atoms, 72 k-points) to 47 s (40 atoms, 40 k-points, spin-polarised) on 16 vCPUs (AMD EPYC), summing to 5.0 min.", "r²SCAN+rVV10 relaxation, 5 runs (spin-polarised): from 26 s (20 atoms, 36 k-points, 6 steps) to 6.0 min (40 atoms, 108 k-points, 7 steps) on 16 vCPUs (AMD EPYC), summing to 9.1 min.", "r²SCAN+rVV10 single point, 2 runs (20 atoms, 72 k-points, spin-polarised, light settings): 8.4 to 9.5 min each on 16 vCPUs (AMD EPYC).", "r²SCAN+rVV10 single point with band energies, 5 runs (20 atoms, 216 k-points, spin-polarised): from 42 s (bands at 6 k-points) to 72 s (bands at 106 k-points) on 16 vCPUs (AMD EPYC), summing to 4.2 min.", "r²SCAN+rVV10 single point with density of states (20 atoms, 42 k-points, 336-point k-mesh for the density of states, spin-polarised): 47 s on 16 vCPUs (AMD EPYC).", "r²SCAN+rVV10+SOC single point with density of states (20 atoms, 42 k-points, 336-point k-mesh for the density of states): 2.4 min on 16 vCPUs (AMD EPYC).", "r²SCAN+rVV10+SOC single point with band energies (20 atoms, 42 k-points, bands at 16 k-points): 69 s on 16 vCPUs (AMD EPYC).", "Together these used 11 vCPU-hours."]}}